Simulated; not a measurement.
{"formula": "Sc2Pt4GeSi", "space_group": "Amm2", "property": "optical response and colour of a metal", "method": {"name": "r²SCAN", "program": "dft", "known_error": "In our tests on 21 metals, its reflectance near 633 nm missed the measured one by 4 percentage points in the median, but by 19 to 28 in copper, TiN and AuAl₂, and in an earlier test by 38 in VN."}, "notes": ["The spectrum is that of independent particles, without local fields or spin–orbit coupling. The free electrons' damping isn't calculated, but taken as 0.1 eV. The transitions between bands are smeared by 0.1 eV, and their lifetimes, which would smooth peaks and dips, are left out.", "A reflectance is a flat surface's at normal incidence, and the colour is that of its mirror reflection in daylight. They and ε are means over polarisations. The film is free-standing and has that mean ε, and the sunlight is AM1.5G. The sphere is far smaller than the wavelength, and a value for a range is a mean over photon energy.", "The lowest plasmon is taken as the first energy at which ε₁ rises through zero with an ε₂ under 2, or under 5 if that zero is sharp. The strongest peak of energy loss can lie far higher. Over 8 eV ε₁ often grazes zero, so the plasmon can be many eV wide, and another zero could have counted. Its energy hasn't been tested against measurement."], "values": {"unscreened_plasma_energy_of_free_electrons_eV": 3.72, "least_unscreened_plasma_energy_over_polarisations_eV": 2.72, "polarisation_of_plasmon_and_onset": "along b", "lowest_plasmon_eV": 16.8, "interband_onset_eV": null, "reflectance_percent": {"450 nm": 53, "550 nm": 50, "633 nm": 49, "650 nm": 48}, "permittivity_at_633_nm": {"ε1": 15, "ε2": 21}, "interband_ε2": {"0.5 eV": 13, "0.75 eV": 11, "1 eV": 12, "1.25 eV": 15, "1.5 eV": 15, "2 eV": 21, "3 eV": 17, "5 eV": 9.4}, "colour_CIELAB": {"L*": 76, "a*": 0, "b*": -2, "C*": 2}, "sunlight_absorbed_by_an_opaque_piece_percent": 51, "daylight_through_a_10_nm_film_percent": 20, "width_of_hyperbolic_range_eV": 0.19, "absorption_of_a_small_sphere_in_water_um2_per_um3": {"400 to 700 nm": 10, "700 to 1350 nm": 4.8}, "mean_interband_ε2_from_800_to_2500_nm": 13}, "structure": {"cell": {"a": 7.05, "b": 3.691, "c": 9.987}, "sites": [["Sc", "2a", 0, 0, 0], ["Sc", "2b", 0.5, 0, 0.0899], ["Pt", "4c", 0.2078, 0, 0.6788], ["Pt", "4c", 0.3036, 0, 0.4073], ["Ge", "2a", 0, 0, 0.2803], ["Si", "2b", 0.5, 0, 0.8092]], "relaxed_in": "r²SCAN", "starting_structure": "a calculated one from the Open Quantum Materials Database"}, "ground_state": {"method": "r²SCAN", "program": "dft", "energy_above_hull_meV_per_atom": 7, "magnetic_order": "none"}, "notes_on_the_results": {"notes": ["The free electrons' plasma energy is 3.72 eV (3.0 along a, 5.0 along b and 2.7 along c). The plasmon is given for light polarised along b, where the crystal conducts best. That polarisation's ε₁ first rises through zero at 1.12 eV, but with an ε₂ of 13 that is too damped to count as a plasmon. The lowest zero that is sharp, or has little loss, is the plasmon at 16.80 eV.", "Up to 8 eV, the mean ε₂ of the transitions between bands has a local peak of 22 at 2.2 eV. For light polarised along b, the ε₂ of the transitions between bands is already over 1 at 0.3 eV, the lowest energy that is looked at, so no onset is given. A clear window, in which it stays under 1 just above the plasmon, is looked for only where the plasmon lies under 5 eV.", "At 633 nm, by axis, ε is 16 + 20i along a, 10 + 14i along b and 20 + 29i along c. Depending on the polarisation, it reflects 49% along a, 43% along b and 55% along c, a contrast of 12 points.", "The absorption of a small sphere of it in water has no strong, clear peak between 0.5 and 5 eV, but rises to 50 μm² per μm³ by 5 eV. The sphere's plasmon needs ε₁ near −3.5 and a small ε₂.", "From 0.67 eV to 0.86 eV the crystal is hyperbolic: ε₁ is negative for one polarisation and positive for another, and in both larger in size than ε₂. The loss matters least at 0.83 eV, where ε is 9.8 + 13i along a, −16 + 14i along b and 16 + 14i along c. Its lower end is set by the positive ε₁, and just beyond it ε is 13 + 13i along c. Its upper end is set by the negative ε₁, and just beyond it ε is −13 + 13i along b."]}, "run_times": {"this_property": ["r²SCAN single point with independent-particle optics (8 atoms, 432 k-points, 216-point k-mesh for the optics, 128 bands, k·p interpolation between the k-points): 2.1 min on 4 vCPUs (AMD EPYC)."]}}